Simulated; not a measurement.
{"formula": "Sc2O3", "space_group": "Ia-3", "property": "relaxed structure and ground state", "method": {"name": "PBE", "program": "dft", "in_general": "The crystal is relaxed with density functional theory in a plane-wave PAW code, using PBE, a GGA functional, with spin. DFT starts from a learned potential's guess (PET-MAD or PET-OMat) where that lies near the starting structure, and from the starting structure too where the guess goes far. A few collinear magnetic orders are tried wherever a moment survives, and the relaxation keeps the starting symmetry unless such an order lowers it. All this is at 0 K, for perfectly ordered crystals, without zero-point energy, spin–orbit coupling, a Hubbard U or long-range dispersion forces."}, "structure": {"cell": {"a": 9.893}, "sites": [["Sc", "8a", 0, 0, 0], ["Sc", "24d", 0.286, 0, 0.25], ["O", "48e", 0.0955, 0.1416, 0.6311]], "relaxed_in": "PBE", "starting_structure": "a measured one from the Crystallography Open Database", "before_relaxation": {"space_group": "Ia-3", "cell": {"a": 9.835}, "sites": [["Sc", "8a", 0, 0, 0], ["Sc", "24d", 0.2849, 0, 0.25], ["O", "48e", 0.0954, 0.1412, 0.6313]]}}, "values": {"volume_Å3_per_atom": 12.1, "density_g_per_cm3": 3.78, "formation_energy_eV_per_atom": -3.545, "band_gap_eV": 3.87, "least_direct_gap_eV": 3.87, "magnetic_order": "none"}, "measured": ["Measured at an unlisted temperature: a = 9.835 Å (Crystal Growth & Design, 2010; COD 4501808). The relaxed volume is 1.8% larger. In the measured cell, the relaxed fractional coordinates put every atom within 0.02 Å of its measured place."], "notes_on_the_results": {"notes": ["Relaxed Sc₂O₃: space group Ia-3, 40 atoms in the primitive cell, 12.10 Å³ per atom, 3.78 g/cm³", "Neighbours: Sc1 has 6 O at 2.13 Å [ScO₆ octahedron, angles 81 to 99°]. Sc2 has 6 O (2 at 2.10, 2 at 2.13 and 2 at 2.17 Å). O has 4 Sc (1 at 2.10, 2 at 2.13 and 1 at 2.17 Å). The shortest Sc–Sc distance is 3.26 Å.", "Formation energy: −3.545 eV per atom, from hcp Sc (space group P6_3/mmc) and O₂ molecules.", "Magnetism: no moments survive from a start with parallel spins.", "Band gap (PBE): 3.87 eV, direct, at Γ."]}, "run_times": {"this_calculation": ["The learned potential PET-MAD, first guess at the structure, which DFT may not use (40 atoms): 12 s on 4 vCPUs (AMD EPYC).", "PBE single point, 2 runs (40 atoms): 9 s (5×5×5 k-mesh) and 40 s (3×3×3 k-mesh, spin-polarised) on 4 vCPUs.", "PBE relaxation (40 atoms, 3×3×3 k-mesh, 4 steps): 52 s on 4 vCPUs (Intel Xeon).", "PBE single point with band energies (40 atoms, 3×3×3 k-mesh, bands at 25 k-points): 14 s on 16 vCPUs (Intel Xeon).", "PBE single point with band energies (40 atoms, 3×3×3 k-mesh, bands at 2 k-points): 9 s on 4 vCPUs (AMD EPYC).", "Together these used 12 vCPU-minutes."]}}